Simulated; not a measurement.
{"formula": "Ca2Ru3B5", "space_group": "C2", "property": "Bader charges", "method": {"name": "r²SCAN, with Bader's analysis of the density", "program": "our DFT code", "known_error": "In our tests on over 100 crystals, our DFT code's and VASP's mean charges of an element differed by 0.01 e in the median, and by about 0.3 e at most, in perchlorates, where our DFT code's match a calculation with all the electrons."}, "notes": ["Sites are numbered by element in the order of the structure's list, and are given only where an element's atoms differ by 0.05 e or more.", "A Bader charge is not an oxidation state: in a salt it's usually smaller, and in an alloy it also counts how the atoms share the space.", "Our own script averages the atoms' charges, and gives any maximum of the density on a bond between two like atoms of a non-metal or metalloid to those atoms.", "Electrons between the atoms, as in an electride, count as an atom's unless the density has a maximum there."], "structure": {"cell": {"a": 10.329, "b": 4.053, "c": 7.947, "beta": 124.08}, "sites": [["Ca", "4c", 0.1616, 0, 0.7617], ["Ru", "2a", 0, 0.2246, 0], ["Ru", "4c", 0.1337, 0.4898, 0.4034], ["B", "2b", 0, 0.4979, 0.5], ["B", "4c", 0.0319, 0.7286, 0.1211], ["B", "4c", 0.1459, 0.0084, 0.312]], "relaxed_in": "r²SCAN", "starting_structure": "a calculated one, made by putting other elements into a structure from the Materials Project or the Crystallography Open Database and relaxing it with the learned potential PET-OMat"}, "values": {"mean_charges_e": {"Ca": 1.41, "Ru": -0.4, "B": -0.33}, "charges_of_unlike_sites_e": {"Ru1": -0.34, "Ru2": -0.42, "B1": -0.24, "B2": -0.45, "B3": -0.25}, "mean_basin_volumes_Å3": {"Ca": 13.7, "Ru": 19.1, "B": 10.6}}, "ground_state": {"method": "r²SCAN", "program": "our DFT code", "energy_above_hull_meV_per_atom": 0, "magnetic_order": "none"}, "run_times": {"this_property": ["Our DFT code, r²SCAN single point with Bader charges (10 atoms, 720 k-points): 20 s on 16 vCPUs (AMD EPYC)."]}}